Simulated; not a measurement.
{"formula": "La2Ni2GeAs", "space_group": "P-6m2", "property": "electron–phonon coupling and superconductivity", "method": {"name": "Harmonic phonons and their coupling to the electrons by linear response in r²SCAN, without spin–orbit coupling, and then the isotropic Eliashberg equations, with an assumed μ* of 0.13, the conventional value (arXiv:cond-mat/9604124), which we take at the phonons' root mean square energy", "program": "dft", "known_error": "In our tests on 39 superconductors it gave 0.3 to 5.5 times the measured transition temperature, and typically 1.3 times, on 20 its λ was typically 1.5 times the value inferred from experiment, and a few metals that hardly superconduct, or don't, got transitions of up to 12 K."}, "notes": ["The mesh of phonons stands for a supercell 12 Å wide. The electrons' smearing of 0.4 eV, with which the phonons were calculated, can hide a weak charge-density wave. For the sums over the Fermi surface, the phonons and their coupling were interpolated onto a much denser mesh.", "A transition temperature of zero means that none was found down to 0.1 K."], "caution": "Some of these results are doubtful; see the notes after them.", "structure": {"cell": {"a": 4.15, "c": 8.416}, "sites": [["La", "2g", 0, 0, 0.2503], ["Ni", "1c", "1/3", "2/3", 0], ["Ni", "1f", "2/3", "1/3", 0.5], ["Ge", "1d", "1/3", "2/3", 0.5], ["As", "1e", "2/3", "1/3", 0]], "relaxed_in": "r²SCAN", "starting_structure": "a calculated one from the Open Quantum Materials Database"}, "values": {"electron_phonon_coupling_lambda": 0.32, "lambda_by_the_element_that_moves": {"La": 0.12, "Ni": 0.11, "Ge": 0.05, "As": 0.04}, "three_lowest_branches_share_of_lambda_percent": 24, "most_strongly_coupled_share_of_the_zone_that_gives_half_of_lambda_percent": 34, "superconducting_temperature_K": 0.0, "superconducting_temperature_at_other_mu_star_K": {"0.10": 0.13, "0.16": 0}, "superconducting_temperature_anisotropic_K": 0.0, "sommerfeld_coefficient_with_phonon_enhancement_mJ_per_K2_per_mol_of_formula_units": 8.4, "states_of_both_spins_at_fermi_level_per_eV_per_atom": 0.45, "plasma_energy_eV": 2.9, "root_mean_square_fermi_speed_1e6_m_per_s": 0.38, "coupling_weighted_logarithmic_mean_phonon_energy_meV": 13, "coupling_weighted_root_mean_square_phonon_energy_meV": 16, "lambda_times_mean_square_phonon_energy_meV2": 87, "phonon_energy_below_which_half_of_lambda_lies_meV": 14, "highest_phonon_energy_meV": 30}, "ground_state": {"method": "r²SCAN", "program": "dft", "energy_above_hull_meV_per_atom": 41, "magnetic_order": "none"}, "notes_on_the_results": {"notes": ["The density of states is averaged over much less than 0.1 eV, and a mean over that range differs from it.", "With an eighth of the points on the mesh for the Fermi surface, λ comes out 2% lower. The full mesh's density of states is within 3% of the converged one. The phonons' own mesh wasn't refined. At q = (0.5, 0, 0) and q = (0.5, 0, 0.5) in the reciprocal axes of the cell that is given, where a distortion would double the primitive cell, the phonons are merely interpolated, so an instability there could be missed."]}, "run_times": {"this_property": ["r²SCAN single point, 2 runs (6 atoms): 8 s (108 k-points) and 20 s (864 k-points) on 4 vCPUs (Intel Xeon).", "r²SCAN relaxation (6 atoms, 405 k-points, 2 steps): 15 s on 4 vCPUs (Intel Xeon).", "r²SCAN DFPT electron–phonon coupling with its ground state, Boltzmann resistivity and Eliashberg equations (6 atoms, 486 k-points, 18-point q-mesh, 9,216-point fine k- and q-mesh): 14 min on 60 vCPUs (Intel Xeon).", "Together these used 14 vCPU-hours."]}}